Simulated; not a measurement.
{"formula": "Sc3In3UTe8", "space_group": "R-3m", "property": "Bader charges", "method": {"name": "r²SCAN+rVV10, with Bader's analysis of the density", "program": "our DFT code", "known_error": "In our tests on over 100 crystals, our DFT code's and VASP's mean charges of an element differed by 0.01 e in the median, and by about 0.3 e at most, in perchlorates, where our DFT code's match a calculation with all the electrons."}, "notes": ["A Bader charge is not an oxidation state: in a salt it's usually smaller, and in an alloy it also counts how the atoms share the space.", "Our own script averages the atoms' charges, and gives any maximum of the density on a bond between two like atoms of a non-metal or metalloid to those atoms.", "Electrons between the atoms, as in an electride, count as an atom's unless the density has a maximum there.", "The values leave out spin–orbit coupling.", "The remaining notes are on the crystal's structure and ground state.", "A partly filled 5f shell has several states in r²SCAN, and a calculation can end in one that is up to 0.1 eV per atom above the lowest, with another gap and another ranking of the magnetic orders. In our tests, r²SCAN's volumes for metals with moments on uranium ran from 4% too small to 7% too large.", "DFT can miss strong correlation in the 5f bands of uranium, so the real states at the Fermi level may be quite different.", "r²SCAN+rVV10 can give a metal moments that are too large, or that the real one lacks, and can choose the wrong order."], "caution": "The crystal's structure or ground state is in some doubt; see the notes after the results.", "values": {"mean_charges_e": {"Sc": 1.66, "In": 0.59, "U": 1.73, "Te": -1.06}, "mean_basin_volumes_Å3": {"Sc": 12.2, "In": 27.7, "U": 22.9, "Te": 41.9}}, "structure": {"cell": {"a": 8.438, "c": 23.307}, "sites": [["Sc", "9d", 0.5, 0, 0.5], ["In", "9e", 0.5, 0, 0], ["U", "3b", 0, 0, 0.5], ["Te", "6c", 0, 0, 0.2381], ["Te", "18h", 0.1588, 0.8412, 0.0921]], "relaxed_in": "r²SCAN+rVV10", "starting_structure": "a calculated one from the Alexandria database"}, "ground_state": {"method": "r²SCAN+rVV10", "program": "our DFT code", "energy_above_hull_meV_per_atom": 54, "magnetic_order": "ferromagnetic", "kind_of_order_is_decided_in_this_method": false}, "notes_on_the_results": {"notes": ["The remaining notes are on the crystal's structure and ground state.", "The ground state's moments on uranium are the spins alone, without the orbital moments that spin–orbit coupling brings. The real moments on uranium, and their order, may be quite different, and in many such metals they vanish.", "The magnetic order is undecided, since the states that were compared may fill their orbitals differently."]}, "run_times": {"this_property": ["Our DFT code, r²SCAN+rVV10 single point with Bader charges (15 atoms, 192 k-points, spin-polarised): 17 min on 32 vCPUs (Intel Xeon)."]}}